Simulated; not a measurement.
{"formula": "K2TeI2Cl4", "space_group": "I4/m", "property": "spin–orbit splittings at the band edges", "method": {"name": "r²SCAN with spin–orbit coupling", "program": "dft", "known_error": "In our tests on 11 semiconductors with no atom heavier than tellurium, r²SCAN's split-off energies were typically 5% under the measured ones (in Carrier and Wei, arXiv:cond-mat/0403409), while its gaps are usually too narrow, and its spin splittings have had only one test against measurement (Sakano et al., arXiv:1205.3005)."}, "notes": ["The bands, and so the gap, were made self-consistent with spin–orbit coupling, with no atom moved.", "The crystal has an inversion, which with time reversal keeps every level twofold, so no band's spins are split.", "Coordinates of k are in the reciprocal axes of the conventional cell.", "The remaining notes are on the crystal's structure and ground state.", "The gap of a halide in r²SCAN+rVV10 is typically 25 to 35% too narrow, by our tests.", "With spin–orbit coupling a gap in r²SCAN+rVV10 is usually too narrow, so it needn't be nearer the real one than the gap without."], "structure": {"cell": {"a": 7.403, "c": 10.808}, "sites": [["K", "4d", 0, 0.5, 0.25], ["Te", "2a", 0, 0, 0], ["I", "4e", 0, 0, 0.2718], ["Cl", "8h", 0.157, 0.3069, 0]], "relaxed_in": "r²SCAN+rVV10", "starting_structure": "a calculated one, made by putting other elements into a structure from the Materials Project or the Crystallography Open Database and relaxing it with the learned potential PET-OMat"}, "values": {"r²SCAN_gap_without_the_coupling_eV": 2.07, "r²SCAN_gap_with_the_coupling_eV": 1.95, "valence_top_at": "zone-boundary point k = (0, 0, 1)", "conduction_bottom_at": "zone-boundary point k = (0.5, 0, 0.5)", "valence_spin_splitting_meV": 0, "valence_spin_splitting_coefficient_α_eV_Å": 0, "conduction_spin_splitting_meV": 0, "conduction_spin_splitting_coefficient_α_eV_Å": 0}, "ground_state": {"method": "r²SCAN+rVV10", "program": "dft", "energy_above_hull_meV_per_atom": 20, "magnetic_order": "none"}, "notes_on_the_results": {"notes": ["Without the coupling, neither edge is a threefold level that lies clear of the other bands, so no split-off energy is given."]}, "run_times": {"this_property": ["r²SCAN single point, 2 runs (9 atoms): 7 s (3×3×3 k-mesh) and 8 s (5×5×5 k-mesh) on 4 vCPUs (Intel Xeon).", "r²SCAN single point with band energies, 2 runs (9 atoms, 3×3×3 k-mesh): 6 s (bands at 55 k-points) and 11 s (bands at 29 k-points) on 4 vCPUs.", "r²SCAN+SOC single point with band energies (9 atoms, 3×3×3 k-mesh, with a search for the band edges over many further k-points): 6 s on 16 vCPUs (AMD EPYC).", "Together these used 3.7 vCPU-minutes."]}}